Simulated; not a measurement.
{"material": "amorphous HfAl₂O₅", "defect": "interstitial H", "method": "These results are calculated by density functional theory, in the hybrid HSE06 unless a key names another functional. The film is modelled by 6 periodic cells, with no surface, which were chosen from 8 for a low energy and a wide gap. First the learned potential PET-MAD-S 1.6 quenched them from the melt at about 70 K/ps, with springs to keep hot anions from pairing. r²SCAN then aged each by keeping whichever of over 100 local disturbances lowered it, and r²SCAN+rVV10 relaxed it to zero stress. Plain r²SCAN then relaxed its atoms once more. Each site is a random hollow of a cell. The film only relaxes about the defect, and isn't melted or annealed with it, so an impurity that was there during growth may be bonded otherwise. The search can move the defect by a bond or more, and to another place at each charge. Our plane-wave PAW DFT code relaxed each charge at fixed volume and spin, first in r²SCAN (500 eV) from distorted starts and from the neighbouring charges' structures, and then in HSE06 (450 eV) from the best of those, at the k-point (¼, ¼, ¼), with Γ too for the band edges. Spin–orbit coupling and zero-point motion are left out. Charged cells have Kumagai and Oba's correction, and vertical levels that of Gake et al., both in our own code, with the film's dielectric constants from perturbation theory in r²SCAN, at Γ in one to three of its cells.", "known_error": "In our tests, mostly on vacancies, H and main-group guests in oxides and nitrides, a site's thermodynamic level in HSE06 moved by 0.05 eV in VASP at the same structures (root mean square), by 0.2 in a cell four times as large, and by 0.2 with 60% more starts, which moved a mean of six sites by 0.1. Most hardly moved, and a few by 1 eV or more. Those starts moved HSE06's vertical levels by 0.4 eV, and formation energies in both HSE06 and r²SCAN by 0.2, apart from two sites in Si₃N₄. Where we compared them, HSE06's gaps of such cells lay from about 1.5 eV under measured ones (SiO₂ and AlN) to about 1 over (Nb₂O₅), so whether a level near an edge is in a real film's gap isn't settled.", "check_against_measurements": "In HSE06, eleven vertical levels in amorphous oxides were 0.9 eV from measured absorption, photoemission and detrapping energies (root mean square), which misses our bar of 0.6, though an absorption also has the attraction that these leave out. The error in a change was 1.2 eV, against 2.1 for predicting none. HSE06's thermodynamic levels in two silicate glasses failed against redox potentials in melts: under 80% of pairs were in order, and changes were worse than predicting none. A melt compensates each charge and these cells don't, and the errors follow the defect's charge, by about 1 eV for each unit.", "definitions": "A level is the Fermi level at which two relaxed charges are equal in energy, whatever barrier lies between them. A vertical level keeps the atoms of its first charge, and has no attraction between electron and hole. Each method's edges are its own highest filled and lowest empty levels of the same cell with nothing added. They can be tail states, and they and the film's own traps can lie on the miscoordinated atoms that a fast quench leaves. U is the level at which a charge gains an electron less that at which it loses one. It is given only at sites where every carrier is on or beside the defect, so its mean needn't be the difference of the mean levels. A carrier counts as spread if under about half of it lies in a sphere of 15 atoms' volume. So small a cell can't hold a shallow, hydrogen-like state. A state with no unpaired electron is spin-restricted. Each method has its own state of each charge, which is the lowest that it found, except that one with a spread carrier has to be 0.7 eV lower to count, and one with a carrier trapped elsewhere 0.5 eV. Charges that weren't tried can be lower, as the film itself can trap further carriers. A bond is any contact within 0.45 Å of the covalent radii's sum that no third atom bridges at over 80°. Formation energies have the Fermi level at the method's own valence edge, and exchange atoms with H₂ molecules. They leave out what the glass itself gained, where undoing the defect shows a gain. An atom's spin or share is that in its Voronoi cell.", "charges_tried": ["+1", "0", "−1"], "site": "1 of 12", "place_angstrom": [9.31, 7.88, 0.25], "the_host_cells_atoms_by_number_of_bonds_in_r2scan": {"Al": {"4": 7, "5": 19, "6": 2}, "Hf": {"5": 1, "6": 4, "7": 8, "8": 1}, "O": {"2": 2, "3": 48, "4": 20}}, "structure_before_relaxing_made_from_the_r2scan_host": {"lattice_angstrom": [[10.701, 0.429, -0.087], [0.432, 10.55, 0.058], [-0.091, 0.06, 11.03]], "positions_angstrom": {"Al1": [8.18, 1.33, 3.96], "Al2": [1.84, 8.14, 5.42], "Al3": [6.03, 7.65, 1.26], "Al4": [7.5, 6.1, 3.25], "Al5": [4.05, 1.26, 1.24], "Al6": [1.04, 1.0, 4.58], "Al7": [5.02, 3.07, 10.17], "Al8": [5.67, 1.06, 7.17], "Al9": [3.54, 5.79, 11.49], "Al10": [9.41, 4.62, 0.32], "Al11": [4.93, 4.91, 3.36], "Al12": [7.87, 7.43, 9.69], "Al13": [9.04, 1.75, 6.68], "Al14": [6.92, 3.25, 7.72], "Al15": [5.75, 8.58, 8.24], "Al16": [3.57, 0.97, 8.9], "Al17": [7.53, 7.32, 6.59], "Al18": [1.52, 2.68, 6.97], "Al19": [4.56, 9.72, 5.93], "Al20": [3.55, 9.8, 3.42], "Al21": [8.38, 9.15, 2.15], "Al22": [6.75, 5.09, 10.49], "Al23": [5.56, 7.41, 4.66], "Al24": [1.27, 4.99, 5.55], "Al25": [7.17, 3.0, 2.05], "Al26": [10.53, 2.21, 2.16], "Al27": [9.54, 9.46, 4.95], "Al28": [5.02, 1.67, 4.08], "Hf29": [1.59, 10.29, 7.63], "Hf30": [3.28, 8.94, -0.15], "Hf31": [6.68, 10.73, 10.71], "Hf32": [8.6, 4.65, 5.59], "Hf33": [10.26, 10.85, 10.45], "Hf34": [10.01, 4.77, 8.39], "Hf35": [0.98, 8.99, 2.26], "Hf36": [10.34, 6.63, 2.71], "Hf37": [1.98, 3.88, 2.41], "Hf38": [4.54, 4.37, 6.23], "Hf39": [2.85, 7.07, 8.22], "Hf40": [10.35, 7.93, 7.48], "Hf41": [1.39, 2.87, 10.62], "Hf42": [0.49, 6.99, 10.68], "O43": [7.77, 4.12, 0.75], "O44": [2.21, -0.12, 9.38], "O45": [5.91, 6.91, 2.87], "O46": [2.28, 8.47, 3.8], "O47": [3.92, 5.57, 7.66], "O48": [8.78, 2.19, 2.43], "O49": [4.36, 7.45, 0.81], "O50": [1.09, 3.23, 8.57], "O51": [11.25, 6.41, 8.71], "O52": [6.91, 9.18, 9.52], "O53": [6.84, 9.27, 1.28], "O54": [7.34, 1.5, 7.35], "O55": [7.25, 6.62, 4.98], "O56": [9.96, 6.26, 0.68], "O57": [0.4, 1.39, 6.24], "O58": [4.9, 4.82, 10.82], "O59": [1.22, 8.4, 8.51], "O60": [2.63, 2.28, 1.32], "O61": [0.47, 9.01, 6.15], "O62": [5.11, 2.75, 7.21], "O63": [5.61, 2.14, 0.77], "O64": [2.95, 10.68, 4.95], "O65": [8.56, 2.8, 5.08], "O66": [6.7, 4.52, 6.45], "O67": [4.15, 0.7, 2.89], "O68": [4.6, 5.9, 4.83], "O69": [1.1, 2.42, 3.57], "O70": [1.18, 7.02, 1.69], "O71": [2.02, 4.62, 0.33], "O72": [8.42, 10.05, 3.61], "O73": [3.07, 8.68, 6.64], "O74": [6.48, 3.74, 9.33], "O75": [4.26, 8.16, 9.1], "O76": [5.04, 10.22, 7.71], "O77": [9.79, 9.53, 1.17], "O78": [8.03, 0.95, 10.65], "O79": [5.19, 0.65, 5.5], "O80": [3.66, 5.06, 2.17], "O81": [6.91, 6.78, 0.01], "O82": [4.58, 10.53, 11.15], "O83": [8.78, 3.42, 7.53], "O84": [1.17, 5.21, 3.82], "O85": [10.11, 3.74, 10.13], "O86": [3.32, 2.5, 9.88], "O87": [9.06, 6.25, 7.04], "O88": [5.36, 1.34, 9.22], "O89": [10.69, 4.52, 6.23], "O90": [0.11, 0.19, 3.27], "O91": [10.96, 1.52, 0.46], "O92": [6.58, 1.87, 3.36], "O93": [1.4, 6.61, 6.29], "O94": [8.47, 5.59, 9.7], "O95": [8.94, 0.54, 5.42], "O96": [8.76, 8.59, 6.32], "O97": [2.52, 6.86, 10.29], "O98": [2.85, 9.69, 1.76], "O99": [2.57, 1.3, 7.43], "O100": [10.47, 8.35, 3.78], "O101": [6.9, 7.16, 8.23], "O102": [4.43, 3.36, 4.22], "O103": [6.62, 4.52, 2.99], "O104": [9.51, 8.24, 9.44], "O105": [2.5, 3.84, 6.05], "O106": [8.4, 7.4, 2.43], "O107": [5.84, 8.25, 6.37], "O108": [10.1, 0.73, 8.36], "O109": [1.08, 8.97, 11.05], "O110": [10.76, 3.94, 1.51], "O111": [9.09, 5.32, 3.73], "O112": [4.79, 8.92, 4.29], "H113": [9.31, 7.88, 0.25]}}, "gap_in_hse06_ev": 5.98, "gap_in_r2scan_ev": 4.72, "levels": [{"charges": "+1/0", "above_valence_edge_in_hse06_ev": 4.85, "below_conduction_edge_in_hse06_ev": 1.13, "above_valence_edge_in_r2scan_ev": 3.91, "notes_on_hse06": ["Here a carrier lies mainly on the film's atoms beyond the defect's first neighbours at charge 0, in a trap that the film has anyway or that the defect made."]}, {"charges": "0/−1", "above_valence_edge_in_hse06_ev": 3.21, "below_conduction_edge_in_hse06_ev": 2.77, "above_valence_edge_in_r2scan_ev": 2.26, "notes_on_hse06": ["Here a carrier lies mainly on the film's atoms beyond the defect's first neighbours at charge 0, in a trap that the film has anyway or that the defect made."]}, {"charges": "+1/−1", "above_valence_edge_in_hse06_ev": 4.03, "below_conduction_edge_in_hse06_ev": 1.95, "above_valence_edge_in_r2scan_ev": 3.08}], "vertical_levels": [{"from_charge": "−1", "to_charge": "0", "above_valence_edge_in_hse06_ev": 0.79, "below_conduction_edge_in_hse06_ev": 5.19}], "states_in_hse06": [{"charge": "+1", "unpaired_electrons": 0, "carriers": "on or beside the defect", "lowest_of_the_charges_tried_at_fermi_levels": "below 4.03 eV", "formation_energy_in_hse06_ev": -2.72, "formation_energy_in_r2scan_ev": -1.77, "correction_included_in_hse06_ev": 0.17, "bonds_of_the_added_H": "O at 0.99 Å", "unpaired_electrons_tried_in_either_method": [0], "starts": {"HSE06": 1, "r²SCAN": 23}, "largest_force_ev_per_angstrom": 0.039, "relaxed_positions_of_atoms_that_moved_over_0.15_angstrom": {"Al16": [3.58, 0.85, 9.08], "Al18": [1.73, 2.61, 7.03], "Al21": [8.17, 9.12, 2.39], "Al25": [7.28, 3.06, 2.14], "Hf29": [1.7, 10.29, 7.45], "Hf33": [10.66, 10.96, 10.08], "O44": [1.93, -0.03, 9.44], "O57": [0.63, 1.46, 6.18], "O63": [5.62, 2.0, 0.66], "O72": [8.27, 10.04, 3.82], "O77": [9.64, 9.56, 1.52], "O78": [8.33, 0.51, 10.56], "O82": [4.5, 10.54, 10.93], "O95": [9.15, 0.63, 5.36], "O99": [2.72, 1.23, 7.51], "O108": [10.11, 0.86, 8.08], "O109": [0.93, 8.96, 11.1], "H113": [9.33, 10.18, 0.8]}}, {"charge": "0", "unpaired_electrons": 1, "carriers": "some trapped elsewhere in the film", "formation_energy_in_hse06_ev": 2.13, "formation_energy_in_r2scan_ev": 2.13, "bonds_of_the_added_H": "O at 1.00 Å", "atoms_with_most_spin": [{"atom": "Hf33", "spin": 0.46, "from_the_added_atom_angstrom": 2.4, "bonds": "O at 2.01, O at 2.04, O at 2.05, O at 2.13, O at 2.52 Å"}, {"atom": "Hf41", "spin": 0.19, "from_the_added_atom_angstrom": 4.9, "bonds": "O at 2.07, O at 2.11, O at 2.13, O at 2.15, O at 2.17, O at 2.23, O at 2.63 Å"}], "unpaired_electrons_tried_in_either_method": [1], "starts": {"HSE06": 1, "r²SCAN": 26}, "largest_force_ev_per_angstrom": 0.033, "relaxed_positions_of_atoms_that_moved_over_0.15_angstrom": {"Al16": [3.6, 0.82, 9.08], "Al18": [1.72, 2.62, 7.05], "Al21": [8.2, 9.12, 2.36], "Hf29": [1.69, 10.28, 7.45], "Hf31": [6.84, 10.75, 10.67], "Hf33": [10.75, 11.14, 10.09], "O44": [2.01, -0.12, 9.4], "O57": [0.63, 1.46, 6.19], "O63": [5.65, 2.01, 0.67], "O72": [8.28, 10.04, 3.79], "O77": [9.65, 9.57, 1.46], "O78": [8.34, 0.63, 10.57], "O82": [4.53, 10.52, 10.95], "O91": [11.07, 1.56, 0.6], "O95": [9.09, 0.61, 5.38], "O99": [2.71, 1.24, 7.52], "O108": [10.09, 0.78, 8.01], "H113": [9.36, 10.21, 0.74]}}, {"charge": "−1", "unpaired_electrons": 0, "lowest_of_the_charges_tried_at_fermi_levels": "above 4.03 eV", "formation_energy_in_hse06_ev": 5.33, "formation_energy_in_r2scan_ev": 4.39, "correction_included_in_hse06_ev": 0.08, "bonds_of_the_added_H": "Al at 1.65 Å", "other_minima": [{"uncorrected_energy_over_this_in_hse06_ev": 0.09, "unpaired_electrons": 0}], "unpaired_electrons_tried_in_either_method": [0], "starts": {"HSE06": 2, "r²SCAN": 16}, "largest_force_ev_per_angstrom": 0.033, "relaxed_positions_of_atoms_that_moved_over_0.15_angstrom": {"Al10": [9.19, 4.74, 0.19], "Al12": [7.89, 7.62, 9.88], "Al22": [6.6, 5.15, 10.45], "Al26": [10.31, 1.98, 1.79], "Hf33": [10.2, 10.63, 10.24], "Hf37": [2.01, 3.75, 2.55], "O47": [4.09, 5.68, 7.68], "O48": [8.65, 2.11, 2.29], "O56": [10.07, 6.08, 0.82], "O69": [1.71, 2.62, 4.08], "O77": [9.87, 9.81, 1.29], "O78": [8.04, 0.86, 10.51], "O81": [6.69, 6.77, -0.03], "O90": [0.28, 0.44, 3.15], "O91": [10.91, 1.43, 0.18], "O101": [7.02, 7.26, 8.3], "O104": [9.64, 8.4, 9.32], "O105": [2.55, 3.96, 6.27], "O108": [10.06, 0.68, 8.2], "O110": [10.94, 3.62, 1.63], "H113": [8.64, 8.15, 0.25]}}]}